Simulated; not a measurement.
{"formula": "NaErS2", "space_group": "R-3m", "property": "point defect", "of": {"defect": "Cl on S's site"}, "method": {"name": "r²SCAN supercell at one k-point, searched from several starting structures in PBEsol, corrected for its size, and set against HSE06's band edges", "program": "VASP 6.6.1, with our DFT code for the band edges and the permittivity, and pydefect 0.10.1 for the correction"}, "notes": ["Charges from +1 to −1 were calculated, in a supercell of 48 atoms whose images lie 10.5 Å apart. There, at one mean-value k-point, away from Γ, VASP relaxed ten defect structures with PBEsol, and then, with r²SCAN, the best at each charge that the defect held. A relaxation stops, often at its first step in the second functional, once it is predicted to gain under 4 meV more in the first or 8 meV in the second, and that gain is counted. One that runs out of steps may have up to 50 meV left. The size correction (after Kumagai and Oba) uses a static permittivity of 8.4 to 14.3 by axis.", "Aligned by the mean electrostatic potential, HSE06's valence-band top lies 0.37 eV below r²SCAN's, and its conduction-band bottom 0.16 eV above r²SCAN's, whose gap is 2.72 eV with the supercell's settings. The 4f electrons of Er are held in the core, so any band edge, level or trapping that they would bring is left out. Unless it is said below, a deep level stays put while those edges move, so its depth changes by that edge's shift.", "The remaining notes are on the crystal's structure and ground state.", "Er is calculated as trivalent, with its 4f electrons held in the core, so their moment and levels are left out. Its PAW file is pslibrary's, regenerated with an added f projector that was set by agreement with VASP.", "The gap in r²SCAN is usually too narrow, but the 4f levels that are left out, above all Pr's and Tb's, can really lie inside a wide gap, and make the real one narrower still."], "caution": "Some of these results are doubtful; see the notes after them.", "structure": {"cell": {"a": 3.931, "c": 19.821}, "sites": [["Na", "3a", 0, 0, 0], ["Er", "3b", 0, 0, 0.5], ["S", "6c", 0, 0, 0.2421]], "relaxed_in": "r²SCAN", "starting_structure": "a measured one from the Crystallography Open Database"}, "values": {"host_band_gap_eV": 3.25, "stable_charges": [1, 0], "further_charges_may_be_stable": true, "transition_levels": [{"charges": "+1/0", "above_valence_band_eV": 3.2, "below_conduction_band_eV": 0.05, "kind": "shallow donor"}], "formation_energy_with_fermi_level_at_valence_band_top_eV": {"+1": -2.25, "0": 0.95}, "formation_energy_with_fermi_level_in_mid_gap_eV": -0.62, "growth_for_these_energies": {"favours_the_defect": "most", "chemical_potentials_from_elements_at_0_K_eV": {"Cl": -3.7, "S": -3.63}, "in_equilibrium_with": ["solid NaCl from the Materials Project", "solid NaEr₄S₅ from Alexandria"]}}, "ground_state": {"method": "r²SCAN", "program": "our DFT code", "energy_above_hull_meV_per_atom": 0, "magnetic_order_without_4f_moments": "none"}, "notes_on_the_results": {"notes": ["The level (+1/0) is shallow: no deeper state of its electron was found by a search that began in PBEsol, and a hydrogen-like model with a calculated band mass of 0.52 free-electron masses binds it by roughly 0.05 eV.", "At a charge of +1, it has 3 Er at 2.87 Å and 3 Na at 2.99 Å, where S had 3 Er at 2.72 Å and 3 Na at 2.90 Å.", "At a charge of −1 the extra electrons spread widely from each of the search's usual starting structures that settled in PBEsol, whose conduction band lies too low. So four distorted starting structures were relaxed again at a k-point where that band lies 0.30 eV higher. None gave a settled structure with those electrons localised in the gap. A DX centre isn't ruled out.", "Cl₂ is taken as no richer than at 1000 K and 1 bar, and all else is at 0 K. With the Fermi level less than 2.25 eV above the valence-band top its energy is below zero, so it would form until it had pushed the Fermi level back.", "Only the nearest neighbours are listed, so longer bonds may be left out. HSE06 often makes so wide a gap too narrow, by a few tenths of an eV or, in the widest, by over 2 eV, so levels may lie further from one edge or both than is given, and one just inside the true gap may be missed. The edges' error also passes into the formation energies of charged states, and of those with a shallow or localised carrier.", "The remaining notes are on the crystal's structure and ground state.", "Learned potentials relaxed some other structures of this formula and put them higher, and DFT didn't calculate them, so one may still be lower."], "on_the_method": {"known_error": "Twenty donors' levels were 0.15 eV from measured ones on average, but the seven deeper than 0.1 eV were 0.4 off and the worst 1.4; formation energies were 0.5 eV off for Schottky and Frenkel pairs, nearly all in halides, and a like calculation of neutral oxygen vacancies was 0.8 eV off."}}, "run_times": {"this_property": ["Our DFT code, r²SCAN single point (4 atoms, 108 k-points): 6 s on 4 vCPUs (Intel Xeon).", "Our DFT code, HSE06 single point with band energies (4 atoms, 108 k-points, bands at 1 k-point): 15 s on 16 vCPUs (Intel Xeon).", "Our DFT code, r²SCAN single point with band energies (4 atoms, 256 k-points, bands at 4 k-points): 7 s on 4 vCPUs (Intel Xeon).", "Our DFT code, r²SCAN DFPT Γ-point phonons, permittivity and Born charges with their ground state (4 atoms, 108 k-points, 256-point k-mesh for the field's response in a reduced basis, 400-point k-mesh for the sum of the electric susceptibility): 86 s on 4 vCPUs (AMD EPYC).", "pydefect, finite-size charge corrections, 9 runs: 2 to 3 s each on 4 vCPUs (AMD EPYC), summing to 24 s.", "Its runs, timed or not, include those on the perfect crystal, and any on an element, but not those behind its hull of competing phases."]}}